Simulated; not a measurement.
{"title": "Selective deposition: the packing of a layer of aniline on amorphous SiO₂ with 4.1 F per nm²", "series": [{"series": "Selective deposition: a layer of aniline on each surface", "what_changes": "the surface"}, {"series": "Selective deposition: a layer of each inhibitor on amorphous SiO₂ with 4.1 F per nm²", "what_changes": "the inhibitor"}], "layer": "a layer of C₆H₆N from aniline, held by N–Si bonds, in place of some of the face's F", "equation": "aniline + F* → C₆H₆N* + HF", "notation": "A star marks what is bound to the surface.", "method": {"slab": "The slab was cut from a glass that the learned potential PET-MAD-S 1.6 quenched from the melt, and that r²SCAN+rVV10 relaxed to zero stress. Its lower part is held, and the cut bonds there are capped with H or OH. That potential chose which silanols to condense, and annealed the top, and r²SCAN+rVV10 then chose among several forms. F took the place of every silanol's OH, and one Si bears two. For this record DFT relaxed all but the 34 held atoms of the slab's 95 (Si₂₉H₆O₅₄F₆), in a periodic cell of 12.05 by 12.04 Å at 91° (1.45 nm²) that is 30 Å high.", "dft": "Plane-wave PAW DFT, with a cutoff of 570 eV (around which the plane waves fade out), the Γ point alone, Gaussian smearing of 0.01 eV and a dipole correction. Each gas is one molecule in a box, at the same cutoff. Structures were converged on r²SCAN+rVV10's own forces, nearly always to 0.04 eV/Å, and to 0.1 unless a doubt says otherwise, by our optimiser, in which a learned potential only chooses the next point. Each energy is then a single point with a search for lower electronic states, magnetic ones included. The values in HSE06-D3(BJ), optB88-vdW, rev-vdW-DF2 and ωB97M-V are such single points on r²SCAN+rVV10's structures, and not those methods' own minima or saddles.", "form": "Its form is the product of a first reaction on the clean face: condensation of its N–H with the face's F.", "search": "Molecules were added one at a time, from 477 starts in all, which the potential PET-MAD (PET-MAD-S 1.6, learned from r²SCAN without spin), with D3(BJ) added, relaxed and ranked. In that search each took the lowest site that was left, and the earlier ones kept theirs, though DFT may have preferred other sites at each coverage. The best were also annealed from 450 K with a second learned potential. At each listed coverage DFT took a few steps from the best few of each search, and relaxed the lowest. A lower packing may exist."}, "known_errors": ["This method's transition states missed our check against measurements: r²SCAN+rVV10 put 18 of 19, mostly of small molecules on silicon and metals, lower against the gas than experiments do, and was off by 0.38 eV on average (76% of their mean size, or 3.7 decades in a rate at 250 °C), and rev-vdW-DF2 by 0.30 eV (59%). A second check judged r²SCAN+rVV10's mean errors by pass marks that we fixed beforehand. Its measurements are mostly of small molecules, and its desorptions mostly of weakly bound ones, near 200 K. The 55 free-energy barriers to desorption from metals were 22% off, mostly too high, which passes, but is no better than guessing one value for all (rev-vdW-DF2 was 30% off, mostly too low, and misses). Without Au and Ag r²SCAN+rVV10's error is 32%, which would miss. The 31 on bare oxides and graphite were 18% off, which passes (rev-vdW-DF2 was 29% off, and misses). The 20 prefactors of desorption were 1.5 decades off, mostly too high, which only just passes, but is no better than guessing one value for all. The 16 free-energy barriers to a first reaction on metals were 26% off, mostly too low, which misses (rev-vdW-DF2 was 26% off, mostly too low, and misses). The 14 free-energy barriers to a layer's decomposition on metals were 51% off, mostly too high, which misses, and is no better than guessing one value for all (rev-vdW-DF2 was 50% off, and misses). The worst was four times too high, in a perfect layer that left its fragments no free site, and 3 more layers gave no value. The 10 chances that a precursor reacts at a collision were 4.2 decades off, too high in 8, which misses, and is no better than guessing one value for all (rev-vdW-DF2 was 4.0 decades off, too high in 8, and misses). About half of those references are our estimates from the dose that saturates a face, whereas the calculation is for its best site. The 12 chances that H₂ or CH₄ reacts at a collision with a metal were 1.6 decades off, too high in 12, which passes (rev-vdW-DF2 was 1.0 decades off, too high in 10, and passes). The 43 full layers' densities were 27% off, which misses. On metals the outcome was right for 42 of 43 molecules that react on heating, and 18 of 27 that leave whole, which misses. Another 5 of its slowest cases hadn't ended. No rate was checked for a precursor of Mo, Ru or Hf, on a native oxide, or for any precursor on a layer.", "Of 30 random early layers that were searched again, twice as hard and from another seed, 28 (nine on conductors) were compared in r²SCAN+rVV10, as the other two had since been given another form. The full layer's count changed in 10 (36%), by one molecule in seven and by two in three, so its density is rough. At the same coverage the mean energy of adding moved by 0.05 eV on average (4% of its mean size), either way. The first molecule's moved by over 0.1 eV in five, and by 0.69 eV (32%) at most.", "This is one patch of 1.5 nm² of one glass, whose sites differ from each other and from other patches'. It has strained small rings, and hollows about 5 Å deep. Its highest filled level lies at its back.", "Every molecule takes one form, that of the first on the clean face, and counts only if it lies about as close to the face as that. Later reactions, such as further bonds to the face or cross-links, are left out, as are the barriers to adding each molecule. The cell holds a whole number of molecules, so the density comes in steps of 0.69 per nm². A real layer has disorder and gaps that so small a cell can't show.", "Energies are electronic ones, extrapolated to no smearing, with no zero-point, thermal or entropy terms and no spin–orbit coupling. They hold for this slab and coverage, and the slab's size wasn't varied for this case.", "These are calculated steps on ideal slabs, and no forecast of whether or where a film grows, even where the methods agree. A rule that we built on such steps called 22 of 50 published cases of selective deposition rightly (44%), where always saying “no selectivity” gets 25.", "The fluorinated SiO₂ slab isn't in its lowest form. The values here count from the slab as it was prepared, unless they say otherwise."], "coverages": {"about": "An energy of adding is the equation's, for each molecule that was added since the row before, and is negative where that is favourable. Heights are those of each molecule's top atom above the clean face's four highest heavy atoms. The hidden share and the widest opening (a circle's diameter) are of the molecules' van der Waals spheres, seen from straight above. The spacing is the mean distance to the nearest molecule's foot. Charges are Bader's, for each molecule's largest fragment. All but the energies are r²SCAN+rVV10's.", "in_order": [{"molecules": 0, "per_nm2": 0.0, "dipole_e_Å": -0.89, "levels_from_the_vacuum_eV": {"highest_filled": -8.85, "lowest_empty": -2.35}}, {"molecules": 1, "per_nm2": 0.7, "energy_of_adding_eV": {"r²SCAN+rVV10": 0.64, "rev-vdW-DF2": 0.58, "optB88-vdW": 0.48, "HSE06-D3(BJ)": 0.43, "ωB97M-V": 0.5}, "bonds_to_the_face": {"N–Si": {"for_each_molecule": 1.0, "mean_Å": 1.69}}, "hydrogen_bonds": {"its N–H to the face's O": {"for_each_molecule": 1.0, "mean_Å": 2.15}}, "heights_Å": [3.9], "spacing_Å": 12.0, "hidden_share": 0.16, "widest_opening_Å": 10.3, "charge_e": -0.77, "dipole_e_Å": -0.82, "levels_from_the_vacuum_eV": {"highest_filled": -5.73, "lowest_empty": -2.24}}, {"molecules": 2, "per_nm2": 1.4, "bonds_to_the_face": {"N–Si": {"for_each_molecule": 1.0, "mean_Å": 1.69}}, "hydrogen_bonds": {"its N–H to the face's O": {"for_each_molecule": 0.5, "mean_Å": 2.13}}, "heights_Å": [1.7, 4.0], "spacing_Å": 3.7, "hidden_share": 0.38, "widest_opening_Å": 6.9, "charge_e": -0.77, "dipole_e_Å": -0.61, "levels_from_the_vacuum_eV": {"highest_filled": -5.61, "lowest_empty": -1.98}}, {"molecules": 3, "per_nm2": 2.1, "bonds_to_the_face": {"N–Si": {"for_each_molecule": 1.0, "mean_Å": 1.69}}, "hydrogen_bonds": {"its N–H to the face's O": {"for_each_molecule": 0.3, "mean_Å": 2.11}}, "heights_Å": [1.7, 2.9, 4.0], "spacing_Å": 3.9, "hidden_share": 0.59, "widest_opening_Å": 4.5, "charge_e": -0.77, "dipole_e_Å": -0.36, "levels_from_the_vacuum_eV": {"highest_filled": -5.41, "lowest_empty": -1.67}}, {"molecules": 4, "per_nm2": 2.8, "bonds_to_the_face": {"N–Si": {"for_each_molecule": 1.0, "mean_Å": 1.7}}, "hydrogen_bonds": {"its N–H to the face's O": {"for_each_molecule": 0.2, "mean_Å": 2.15}}, "heights_Å": [1.8, 3.1, 3.9, 5.3], "spacing_Å": 3.9, "hidden_share": 0.71, "widest_opening_Å": 3.6, "charge_e": -0.78, "dipole_e_Å": -0.3, "levels_from_the_vacuum_eV": {"highest_filled": -5.27, "lowest_empty": -1.58}}, {"molecules": 5, "per_nm2": 3.4, "is": "the full layer", "bonds_to_the_face": {"N–Si": {"for_each_molecule": 1.0, "mean_Å": 1.7}}, "hydrogen_bonds": {"its N–H to the face's O": {"for_each_molecule": 0.2, "mean_Å": 2.16}}, "heights_Å": [2.1, 3.3, 4.1, 4.9, 5.4], "spacing_Å": 3.9, "hidden_share": 0.8, "widest_opening_Å": 3.6, "charge_e": -0.78, "dipole_e_Å": -0.22, "levels_from_the_vacuum_eV": {"highest_filled": -5.19, "lowest_empty": -1.47}}, {"molecules": 6, "per_nm2": 4.1, "is": "one more than the full layer", "bonds_to_the_face": {"N–Si": {"for_each_molecule": 1.0, "mean_Å": 1.7}}, "hydrogen_bonds": {"its N–H to the face's O": {"for_each_molecule": 0.2, "mean_Å": 2.16}}, "heights_Å": [1.5, 3.1, 4.1, 4.9, 5.2, 5.2], "spacing_Å": 3.2, "hidden_share": 0.87, "widest_opening_Å": 2.8, "charge_e": -0.79, "dipole_e_Å": -0.25, "levels_from_the_vacuum_eV": {"highest_filled": -5.02, "lowest_empty": -1.52}}]}, "full_layer": {"criterion": "By our own criterion the layer is full once further molecules would each gain over 0.5 eV less than the first, on average. That is the least limit that we use.", "molecules": 5, "per_nm2": 3.4, "count_by_each_method_among_the_listed_coverages": {"r²SCAN+rVV10": 5, "rev-vdW-DF2": 5, "optB88-vdW": 6, "HSE06-D3(BJ)": 5, "ωB97M-V": 6}}, "values": [{"quantity": "the energy of adding the first molecule", "eV": {"r²SCAN+rVV10": 0.64, "rev-vdW-DF2": 0.58, "optB88-vdW": 0.48, "HSE06-D3(BJ)": 0.43, "ωB97M-V": 0.5}, "agreement": "The slab's 5 methods with dispersion agree on the sign, and span 0.21 eV, or 33% of r²SCAN+rVV10's value."}, {"quantity": "the mean energy of adding a molecule, up to the full layer", "eV": {"r²SCAN+rVV10": 0.53, "rev-vdW-DF2": 0.47, "optB88-vdW": 0.33, "HSE06-D3(BJ)": 0.32, "ωB97M-V": 0.38}, "agreement": "The slab's 5 methods with dispersion agree on the sign, and span 0.21 eV, or 40% of r²SCAN+rVV10's value."}], "structure": {"about": "The full layer as r²SCAN+rVV10 relaxed it, in Å, without the hydrogens on carbon. The vacuum lies along +z.", "cell_in_the_plane": [[12.05, 0.0], [-0.18, 12.04]], "molecules": ["N 7.27 6.49 15.66; C 5.93 6.09 15.76; C 5.36 5.25 14.81; C 4.06 4.79 14.97; C 3.30 5.19 16.07; C 3.86 6.05 17.00; C 5.17 6.50 16.86; H 7.56 7.19 16.33", "N 10.98 0.94 16.04; C 12.32 0.90 16.41; C 13.32 1.31 15.51; C 14.66 1.32 15.90; C 15.02 0.95 17.19; C 14.03 0.55 18.08; C 12.70 0.52 17.70; H 10.34 0.95 16.83", "N 11.69 5.16 15.92; C 11.81 5.18 17.32; C 12.44 4.13 17.98; C 12.60 4.17 19.36; C 12.14 5.25 20.10; C 11.49 6.29 19.44; C 11.32 6.25 18.06; H 11.80 4.25 15.51", "N 7.19 2.85 16.24; C 7.88 2.66 17.44; C 8.17 1.38 17.91; C 8.89 1.20 19.08; C 9.32 2.30 19.82; C 9.01 3.58 19.37; C 8.30 3.76 18.19; H 6.82 3.79 16.12", "N 7.23 10.27 14.90; C 7.61 9.98 16.21; C 6.67 9.96 17.25; C 7.07 9.68 18.55; C 8.40 9.41 18.85; C 9.34 9.43 17.82; C 8.95 9.71 16.51; H 7.98 10.15 14.23"], "atoms_of_the_face_that_they_are_bonded_to": "Si 5.94 11.25 14.39; Si 10.24 0.74 14.53; Si 8.47 5.96 14.58; Si 7.29 1.88 14.86; Si 11.32 6.48 14.91"}, "notes_on_the_results": {"doubts": ["By r²SCAN+rVV10 this form wouldn't be taken up in 100 s at 100 Pa and then stay for a second, between 100 and 300 °C, so the layer may not form.", "At 200 °C, with the inhibitor at 100 Pa and what it gives off at 0.1 Pa, this layer's free energy is about 2.1 eV a cell above that of the clean face, by r²SCAN+rVV10 and a lone molecule's thermal terms. So it would fill only with more of the inhibitor, or less of that gas."]}, "run_times": ["search for a layer's packing with the learned potential PET-MAD and D3(BJ), 7 runs (108 to 186 atoms): 3 to 628 s each on 32 vCPUs (AMD EPYC).", "r²SCAN+rVV10 relaxation, with the learned potential PET-MAD choosing the steps, 3 runs (95 to 143 atoms): 19 to 141 s each on 16 vCPUs (AMD EPYC, Intel Xeon).", "r²SCAN+rVV10 single point, with a search for lower electronic states, 9 runs (95 to 167 atoms): 44 to 306 s each on 16 vCPUs (AMD EPYC, Intel Xeon).", "anneals by molecular dynamics, and relaxations with a learned potential, and not DFT, 6 runs (107 to 167 atoms): 29 to 139 s each on one shared H100.", "r²SCAN+rVV10 start of a relaxation, with the learned potential PET-MAD choosing the steps, 30 runs (107 to 167 atoms): 31 to 213 s each on 16 vCPUs (AMD EPYC, Intel Xeon).", "r²SCAN+rVV10 relaxation of a molecule in the DFT code, with the learned potential PET-MAD choosing the steps, 2 runs (2 to 14 atoms): 16 to 29 s each on 8 vCPUs (AMD EPYC, Intel Xeon).", "r²SCAN+rVV10 single point of a molecule in the DFT code, with a search for lower electronic states, 2 runs (2 to 14 atoms): 31 to 42 s each on 8 vCPUs (AMD EPYC, Intel Xeon).", "search for a layer's weakest molecule with the learned potential PET-MAD and D3(BJ) (160 atoms): 60 s on 16 vCPUs (Intel Xeon).", "rev-vdW-DF2 single point, with a search for lower electronic states, 8 runs (95 to 167 atoms): 44 to 131 s each on 16 vCPUs (AMD EPYC, Intel Xeon).", "optB88-vdW single point, with a search for lower electronic states, 8 runs (95 to 167 atoms): 31 to 126 s each on 16 vCPUs (AMD EPYC, Intel Xeon).", "HSE06-D3(BJ) single point, with a search for lower electronic states, 8 runs (95 to 167 atoms): 201 to 377 s each on 16 vCPUs (AMD EPYC, Intel Xeon).", "ωB97M-V single point, with a search for lower electronic states, 8 runs (95 to 167 atoms): 440 to 2,010 s each on 16 vCPUs (AMD EPYC, Intel Xeon).", "rev-vdW-DF2 single point of a molecule in the DFT code, with a search for lower electronic states, 2 runs (2 to 14 atoms): 13 to 124 s each on 8 vCPUs (AMD EPYC, Intel Xeon).", "optB88-vdW single point of a molecule in the DFT code, with a search for lower electronic states, 2 runs (2 to 14 atoms): 12 to 134 s each on 8 vCPUs (AMD EPYC, Intel Xeon).", "HSE06-D3(BJ) single point of a molecule in the DFT code, with a search for lower electronic states, 2 runs (2 to 14 atoms): 30 s each on 8 vCPUs (AMD EPYC, Intel Xeon).", "ωB97M-V single point of a molecule in the DFT code, with a search for lower electronic states, 2 runs (2 to 14 atoms): 100 to 204 s each on 8 vCPUs (Intel Xeon)."]}